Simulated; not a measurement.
{"formula": "Rh2CuSb", "space_group": "Fm-3m", "property": "magnetic moments under pressure", "method": {"name": "r²SCAN, from cells of slightly less and more volume with the shape and atoms relaxed, at 0 K", "program": "dft", "known_error": "In our tests of r²SCAN on three strongly magnetic metals, the net moment's fall with pressure was within 12% of the measured one in two of them, but three times too small in YFe₂, and in 29 crystals whose d ln m/d ln V was 1 or more, another meta-GGA found no magnetic order in half, and typically differed by a factor of two in the rest."}, "notes": ["The values leave out spin–orbit coupling."], "caution": "Some of these results are doubtful; see the notes after them.", "structure": {"cell": {"a": 6.164}, "sites": [["Rh", "8c", 0.25, 0.25, 0.25], ["Cu", "4a", 0, 0, 0], ["Sb", "4b", 0.5, 0.5, 0.5]], "relaxed_in": "r²SCAN", "starting_structure": "a calculated one from the Materials Project"}, "values": {"log_moment_slope_with_log_volume": 5.65, "hydrostatic_bulk_modulus_GPa": 198}, "ground_state": {"method": "r²SCAN", "program": "dft", "energy_above_hull_meV_per_atom": 22, "magnetic_order": "ferromagnetic", "kind_of_order_is_decided_in_this_method": false}, "notes_on_the_results": {"notes": ["With 2% less and more volume (steps of 0.02 in ln V), and the shape and atoms relaxed, in the same magnetic order, the pressure changes by +4.16 and −3.75 GPa, which is a bulk modulus of 198 GPa.", "The integral of the spin density's size, which is 0.06 μB per atom, changes by −11.70% when squeezed and by +10.89% when stretched, so d ln m/d ln V is 5.65. The net moment changes by −0.024 and +0.022 μB per formula unit.", "In this method a strain lowers the structure's energy, so it is mechanically unstable, and these results are for it with its symmetry kept.", "The remaining notes are on the crystal's structure and ground state.", "The crystal lies 22 meV per atom above another structure of this formula, one from OQMD in space group I4/mmm.", "The magnetic order is undecided, since the lowest states are too close to rank with confidence. DFT often gives a metal weak moments that the real one lacks, so this one's may not be real."]}, "run_times": {"this_property": ["r²SCAN relaxation in a fixed cell, 3 runs (4 atoms, 15×15×15 k-mesh, spin-polarised, 1 step): 4 to 9 s each on 16 vCPUs, summing to 18 s."]}}